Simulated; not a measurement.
{"material": "amorphous SiO₂/largely crystalline HfO₂ with an oxide layer of 75% P and 25% Li", "family": "dipole layers between amorphous silica and largely crystalline hafnia", "design": {"dopant": "Li", "codopant": "P", "share": 75}, "added_cations_1e14_per_cm2": {"Li": 1.81, "P": 5.44}, "method": "Learned potentials made this structure. NEP89 quenched the two films, and PET-MAD relaxed them, and then, with every mass set to 25 u, melted the middle of the stack at 5000 K, held it at 3200 K for 4.5 ps, cooled it to 1400 K in 9 ps and then to 100 K, and relaxed it. r²SCAN at 500 eV (PAW, Γ point, dipole correction) then relaxed it for up to 12 steps, towards 0.12 eV/Å. Atoms tagged 0 stayed where the potentials put them, and those tagged 2 moved as one body. The undoped stacks' and crystalline oxides' values were calculated beforehand in the DFT code, with the same PAW files. A threshold shift is the vacuum step of a blank, which is the same stack with a layer of HfO₂, less this stack's. In trials with P alone, no chain of bonds joined the silica to the hafnia in 3 of 16 cells. The shift of such a cell is that of two separate faces with the oxide between them, and not of a bonded gate stack.", "check_against_measurements": "This method missed its check: for six elements, differences between mean shifts were 0.32 V off, where 0.25 was allowed and predicting no change gives 0.44. That supports a large change's direction, and not its size. The other quantities are unchecked. No measured shift was compared for Li. No measured shift was compared for P.", "limits": "There is no silicon channel, gate metal or fixed charge, and the layer was put at the interface by hand. The potentials have no explicit long-range electrostatics. PET-MAD's energies favour large dipoles more than r²SCAN's do, so it probably exaggerates differences between layers. The slab's free faces can set its gap. The melt's height is fixed by an assumed volume for each oxide, which the added thickness mostly repeats.", "note": "This is one small glass. Its step scatters from glass to glass by 0.6 to 1.2 V, depending on the layer, so only the mean of many is a prediction. A state's shares are as the DFT code divides it among the atoms, and another division would give other shares.", "zero_of_the_shifts": "The blank only adds HfO₂ to HfO₂, which should shift nothing, yet its vacuum step lies 0.26 ± 0.05 V from that of the stack with no layer, for an unknown cause. So the zero of these shifts is unsure by about that much, and those from the blank were mostly more negative than the measured ones.", "threshold_shift_of_all_cells_V": {"mean": -0.681, "standard_error": 0.123, "cells": 127, "mean_from_the_stack_with_no_layer": -0.417}, "r2SCAN": {"vacuum_step_hafnia_less_silica_eV": -0.014, "slab_gap_eV": 4.008, "highest_filled_state_shares": {"O": 0.95, "Si": 0.0, "Hf": 0.05, "P": 0.0, "Li": 0.0}, "lowest_empty_state_shares": {"O": 0.69, "Si": 0.3, "Hf": 0.0, "P": 0.0, "Li": 0.0}, "threshold_shift_V": -1.355, "largest_force_left_eV_per_angstrom": 0.071, "dopants": {"Li": {"effective_coordination_number": 2.9, "oxygen_bond_angstrom": 1.942, "share_of_its_oxygens_on_Si": 0.0, "share_of_its_oxygens_on_Hf": 0.5}, "P": {"effective_coordination_number": 3.86, "oxygen_bond_angstrom": 1.533, "share_of_its_oxygens_on_Si": 0.23, "share_of_its_oxygens_on_Hf": 0.5}}, "Si_O_Si_bridges": 44, "oxygens_on_one_Si": 8, "O_O_bonds": 0}, "structure_from_the_learned_potentials": {"cell_angstrom": [10.5, 10.5, 30.0], "elements": "O O Si O O O O Si Si O O Si O O O Si O O Si Si Si O O Si O O O Si O O Si Si O O O O O Si Si O O O Si Si O O Si O O Si O O O O O O O O O Si O Si Si O O O O Si Si O O Si Hf O O O Hf Hf O O O Hf O Hf O Hf Hf O O Hf Hf O O O O Hf O O O O Hf Hf O Hf Hf O O O O O O O O O Hf Hf Hf Hf O O O O O Hf O O Hf O O O O Hf O O O Hf Hf O O O Hf O O O P O Li P O P O O O O O O P P O Li O O O P O O O O", "tags": "100010111010110001101101111100110011101101010001000101011110010100001000112212121111212222222122211212122112112211121222122111111112122211221221111111111111111111111111", "positions_angstrom": [[1.478, 1.385, 12.987], [0.514, 7.755, 8.172], [7.578, 5.099, 6.211], [5.448, 2.96, 7.565], [3.295, 7.736, 10.762], [6.96, 9.418, 5.994], [9.573, 5.242, 12.508], [10.288, 9.688, 15.469], [2.819, 0.427, 9.69], [1.35, 4.02, 5.626], [10.042, 6.206, 10.079], [0.034, 3.964, 6.611], [1.561, 1.245, 10.314], [1.487, 6.08, 11.942], [3.249, 5.728, 5.857], [6.077, 6.374, 8.465], [7.47, 6.648, 5.637], [0.568, 3.363, 11.491], [1.683, 2.207, 11.604], [3.808, 7.034, 6.621], [8.139, 1.168, 12.107], [8.76, 2.61, 12.382], [5.039, 7.69, 5.792], [0.847, 1.884, 14.417], [3.844, 8.708, 15.619], [9.112, 10.378, 12.313], [7.578, 1.158, 10.608], [7.014, 8.124, 10.734], [6.71, 7.757, 7.898], [0.316, 5.029, 7.802], [7.944, 0.215, 9.356], [4.109, 8.898, 11.496], [4.504, 6.445, 7.995], [2.979, 3.756, 7.698], [7.036, 0.219, 15.515], [3.551, 10.317, 11.0], [5.547, 3.555, 12.203], [4.164, 3.02, 8.522], [9.951, 3.668, 12.649], [9.507, 8.785, 14.337], [4.05, 3.232, 5.374], [2.061, 5.958, 9.42], [5.555, 2.891, 5.959], [10.416, 6.36, 11.662], [9.461, 0.794, 8.805], [3.743, 1.508, 8.93], [9.966, 0.881, 7.275], [7.953, 9.147, 9.835], [0.534, 10.145, 6.963], [2.902, 4.169, 6.107], [2.411, 9.718, 8.702], [6.509, 6.689, 10.05], [6.595, 4.036, 5.447], [6.84, 0.873, 13.068], [0.008, 2.388, 6.999], [10.201, 0.78, 14.902], [7.814, 8.01, 12.165], [5.659, 8.909, 11.131], [10.304, 7.921, 12.062], [0.559, 6.25, 8.813], [9.084, 4.483, 6.045], [9.136, 8.797, 12.746], [1.488, 8.949, 7.616], [4.663, 3.829, 9.826], [8.576, 0.774, 6.465], [6.12, 1.372, 5.784], [6.996, 5.216, 7.746], [7.029, 0.372, 6.72], [2.678, 6.265, 10.881], [2.605, 8.134, 6.731], [6.599, 0.377, 8.344], [6.583, 7.89, 6.273], [2.839, 2.531, 17.227], [2.664, 9.218, 20.982], [6.402, 5.639, 24.618], [1.483, 0.391, 22.812], [6.827, 2.536, 19.076], [2.594, 9.138, 23.094], [2.926, 5.668, 20.82], [9.26, 3.889, 22.613], [3.844, 8.617, 13.096], [3.949, 3.503, 20.555], [1.929, 0.843, 18.327], [9.324, 3.997, 20.534], [3.959, 2.141, 24.582], [1.563, 5.396, 19.272], [0.007, 0.387, 24.199], [4.013, 0.391, 22.618], [9.208, 2.14, 24.573], [2.597, 2.14, 23.103], [7.844, 5.638, 23.09], [9.206, 5.643, 24.569], [6.403, 9.134, 24.618], [8.077, 2.591, 15.01], [1.15, 2.139, 24.626], [5.258, 0.385, 24.203], [4.01, 3.888, 22.619], [0.072, 9.587, 20.16], [3.522, 8.811, 18.55], [6.729, 3.886, 22.811], [7.033, 6.178, 19.31], [5.257, 7.386, 24.196], [1.388, 4.274, 16.933], [5.258, 3.887, 24.204], [7.845, 2.138, 23.096], [8.012, 5.617, 21.012], [0.127, 5.582, 20.789], [1.48, 3.889, 22.813], [7.896, 4.2, 19.049], [5.621, 7.304, 20.067], [9.257, 7.387, 22.607], [6.73, 0.387, 22.809], [7.969, 2.257, 20.878], [5.28, 4.571, 19.182], [8.568, 1.197, 16.59], [0.005, 3.888, 24.202], [2.909, 9.872, 17.076], [2.594, 5.64, 23.096], [1.149, 5.641, 24.62], [9.261, 0.392, 22.611], [1.256, 9.312, 15.939], [4.008, 7.386, 22.612], [6.402, 2.135, 24.622], [8.983, 0.375, 20.441], [4.052, 0.995, 16.945], [0.015, 1.719, 20.437], [1.637, 0.469, 20.262], [5.236, 2.125, 20.071], [4.922, 10.433, 14.216], [0.844, 7.198, 18.969], [3.472, 6.134, 18.342], [0.005, 7.388, 24.194], [8.231, 9.078, 20.973], [1.476, 7.389, 22.802], [3.96, 9.136, 24.568], [7.844, 9.137, 23.088], [9.829, 7.622, 20.444], [2.702, 3.578, 19.027], [6.728, 7.388, 22.801], [1.151, 9.135, 24.618], [3.714, 7.653, 20.155], [9.209, 9.139, 24.564], [3.958, 5.641, 24.574], [2.681, 2.041, 21.058], [6.17, 0.808, 14.441], [6.766, 2.67, 16.986], [9.909, 7.031, 17.501], [4.648, 5.247, 17.872], [5.636, 2.231, 14.803], [4.394, 3.861, 11.379], [8.619, 7.259, 18.904], [9.324, 9.858, 16.753], [9.905, 2.674, 16.935], [0.128, 3.307, 14.082], [5.848, 6.1, 17.425], [8.054, 0.968, 18.605], [6.775, 3.205, 15.495], [4.698, 8.814, 14.395], [6.48, 4.603, 15.208], [6.318, 6.422, 15.429], [3.161, 2.914, 11.601], [3.859, 5.327, 11.499], [4.223, 4.14, 16.919], [10.385, 4.104, 17.214], [10.478, 4.098, 18.819], [1.963, 1.976, 15.532], [9.56, 5.258, 16.757], [5.938, 8.013, 14.418]]}, "structure_after_r2SCAN": {"cell_angstrom": [10.5, 10.5, 30.0], "elements": "O O Si O O O O Si Si O O Si O O O Si O O Si Si Si O O Si O O O Si O O Si Si O O O O O Si Si O O O Si Si O O Si O O Si O O O O O O O O O Si O Si Si O O O O Si Si O O Si Hf O O O Hf Hf O O O Hf O Hf O Hf Hf O O Hf Hf O O O O Hf O O O O Hf Hf O Hf Hf O O O O O O O O O Hf Hf Hf Hf O O O O O Hf O O Hf O O O O Hf O O O Hf Hf O O O Hf O O O P O Li P O P O O O O O O P P O Li O O O P O O O O", "tags": "100010111010110001101101111100110011101101010001000101011110010100001000112212121111212222222122211212122112112211121222122111111112122211221221111111111111111111111111", "positions_angstrom": [[1.307, 1.53, 12.966], [0.514, 7.755, 8.172], [7.578, 5.099, 6.211], [5.448, 2.96, 7.565], [3.205, 7.784, 10.78], [6.96, 9.418, 5.994], [9.421, 5.358, 12.403], [10.012, 9.976, 15.472], [2.772, 0.459, 9.689], [1.35, 4.02, 5.626], [10.01, 6.296, 10.047], [0.034, 3.964, 6.611], [1.508, 1.303, 10.275], [1.38, 6.185, 11.949], [3.249, 5.728, 5.857], [6.077, 6.374, 8.465], [7.47, 6.648, 5.637], [0.436, 3.448, 11.399], [1.556, 2.292, 11.561], [3.808, 7.034, 6.621], [7.997, 1.276, 12.084], [8.628, 2.718, 12.322], [5.039, 7.69, 5.792], [0.62, 2.065, 14.373], [3.573, 9.096, 15.613], [8.94, 10.468, 12.3], [7.512, 1.23, 10.556], [6.929, 8.159, 10.758], [6.71, 7.757, 7.898], [0.316, 5.029, 7.802], [7.93, 0.236, 9.368], [4.013, 8.948, 11.52], [4.504, 6.445, 7.995], [2.979, 3.756, 7.698], [6.738, 0.472, 15.48], [3.472, 10.372, 11.017], [5.449, 3.567, 12.172], [4.164, 3.02, 8.522], [9.807, 3.792, 12.55], [9.323, 8.959, 14.366], [4.05, 3.232, 5.374], [2.038, 5.949, 9.444], [5.555, 2.891, 5.959], [10.315, 6.482, 11.642], [9.461, 0.794, 8.805], [3.743, 1.508, 8.93], [9.966, 0.881, 7.275], [7.894, 9.175, 9.873], [0.534, 10.145, 6.963], [2.902, 4.169, 6.107], [2.411, 9.718, 8.702], [6.47, 6.714, 10.052], [6.595, 4.036, 5.447], [6.674, 1.063, 13.019], [0.008, 2.388, 6.999], [9.919, 1.019, 14.807], [7.684, 8.072, 12.21], [5.557, 8.93, 11.117], [10.166, 8.03, 12.077], [0.559, 6.25, 8.813], [9.084, 4.483, 6.045], [8.99, 8.901, 12.776], [1.488, 8.949, 7.616], [4.592, 3.882, 9.813], [8.576, 0.774, 6.465], [6.12, 1.372, 5.784], [6.996, 5.216, 7.746], [7.029, 0.372, 6.72], [2.6, 6.312, 10.916], [2.605, 8.134, 6.731], [6.599, 0.377, 8.344], [6.583, 7.89, 6.273], [2.425, 2.871, 17.26], [2.145, 9.57, 20.962], [5.874, 6.008, 24.597], [0.955, 0.76, 22.791], [6.34, 2.856, 19.03], [2.066, 9.507, 23.073], [2.412, 6.039, 20.806], [8.732, 4.259, 22.592], [3.7, 8.714, 13.111], [3.452, 3.859, 20.549], [1.527, 1.174, 18.314], [8.811, 4.357, 20.508], [3.432, 2.51, 24.561], [1.063, 5.766, 19.255], [-0.52, 0.757, 24.178], [3.485, 0.761, 22.597], [8.681, 2.51, 24.552], [2.069, 2.51, 23.082], [7.316, 6.008, 23.069], [8.679, 6.013, 24.548], [5.876, 9.503, 24.597], [7.762, 2.887, 14.992], [0.623, 2.508, 24.605], [4.731, 0.754, 24.182], [3.483, 4.257, 22.598], [-0.43, 9.934, 20.153], [3.14, 9.182, 18.57], [6.202, 4.256, 22.79], [6.522, 6.529, 19.296], [4.729, 7.755, 24.175], [0.943, 4.597, 16.905], [4.73, 4.256, 24.183], [7.318, 2.507, 23.075], [7.496, 5.978, 20.985], [-0.387, 5.935, 20.765], [0.952, 4.258, 22.792], [7.38, 4.535, 19.019], [5.128, 7.642, 20.082], [8.73, 7.757, 22.586], [6.202, 0.756, 22.788], [7.456, 2.609, 20.84], [4.778, 4.949, 19.177], [8.201, 1.483, 16.606], [-0.523, 4.258, 24.18], [2.611, 10.253, 17.095], [2.066, 6.01, 23.075], [0.622, 6.01, 24.599], [8.734, 0.762, 22.59], [0.978, 9.657, 15.97], [3.48, 7.755, 22.591], [5.875, 2.504, 24.601], [8.494, 0.725, 20.441], [3.734, 1.401, 17.035], [-0.476, 2.064, 20.402], [1.15, 0.817, 20.244], [4.74, 2.498, 20.031], [4.697, 10.661, 14.075], [0.337, 7.556, 18.939], [2.977, 6.496, 18.31], [-0.523, 7.757, 24.172], [7.719, 9.431, 20.939], [0.949, 7.758, 22.78], [3.432, 9.506, 24.547], [7.316, 9.507, 23.067], [9.306, 7.983, 20.421], [2.211, 3.947, 19.021], [6.2, 7.757, 22.78], [0.624, 9.505, 24.597], [3.229, 8.006, 20.179], [8.681, 9.508, 24.543], [3.43, 6.01, 24.553], [2.178, 2.404, 21.029], [5.928, 1.05, 14.359], [6.363, 2.964, 16.921], [9.4, 7.323, 17.479], [4.158, 5.61, 17.862], [5.35, 2.456, 14.691], [4.297, 3.904, 11.365], [8.112, 7.593, 18.869], [9.012, 10.175, 16.723], [9.54, 2.949, 16.928], [-0.039, 3.503, 13.995], [5.359, 6.452, 17.396], [7.606, 1.296, 18.569], [6.429, 3.473, 15.434], [4.479, 9.075, 14.429], [6.078, 4.855, 15.133], [5.987, 6.655, 15.516], [3.044, 2.985, 11.555], [3.776, 5.368, 11.522], [3.766, 4.495, 16.907], [9.948, 4.409, 17.189], [9.982, 4.451, 18.789], [1.674, 2.192, 15.535], [9.092, 5.522, 16.692], [5.725, 8.296, 14.548]]}, "run_times": ["melt and quench of 2 cells with the learned potential PET-MAD, 64 runs (168 atoms): 2,181 to 4,657 s each on 4 vCPUs (AMD EPYC, Intel Xeon).", "r²SCAN relaxation, 128 runs (168 atoms): 106 to 568 s each on 16 vCPUs (AMD EPYC, Intel Xeon).", "HSE06 single point, 4 runs (168 atoms): 390 to 736 s each on 16 vCPUs (AMD EPYC, Intel Xeon)."]}